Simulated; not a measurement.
{"formula": "Li2Mn3GaO8", "space_group": "C2/m", "property": "Bader charges", "method": {"name": "r²SCAN+U (U = 1.7 eV on Mn), with Bader's analysis of the density", "program": "our DFT code", "known_error": "In our tests on over 100 crystals, our DFT code's and VASP's mean charges of an element differed by 0.01 e in the median, and by about 0.3 e at most, in perchlorates, where our DFT code's match a calculation with all the electrons."}, "notes": ["Sites are numbered by element in the order of the structure's list, and are given only where an element's atoms differ by 0.05 e or more.", "A Bader charge is not an oxidation state: in a salt it's usually smaller, and in an alloy it also counts how the atoms share the space.", "Our own script averages the atoms' charges, and gives any maximum of the density on a bond between two like atoms of a non-metal or metalloid to those atoms.", "The remaining notes are on the crystal's structure and ground state.", "In our tests on oxides, the gap in r²SCAN with a U missed measured ones by 0.5 eV on average, and was about as often too wide as too narrow.", "r²SCAN+U can choose the wrong magnetic order, or give one to a crystal that really has none."], "values": {"mean_charges_e": {"Li": 0.9, "Mn": 1.94, "Ga": 1.98, "O": -1.2}, "charges_of_unlike_sites_e": {"Mn1": 1.82, "Mn2": 2.0, "O1": -1.18, "O2": -1.17, "O3": -1.23}, "mean_basin_volumes_Å3": {"Li": 3.2, "Mn": 7.1, "Ga": 7.0, "O": 13.1}}, "structure": {"cell": {"a": 10.114, "b": 5.714, "c": 5.784, "beta": 123.23}, "sites": [["Li", "4i", 0.3869, 0, 0.1331], ["Mn", "2a", 0, 0, 0], ["Mn", "4f", 0.25, 0.25, 0.5], ["Ga", "2c", 0, 0, 0.5], ["O", "4i", 0.2373, 0, 0.7109], ["O", "4i", 0.259, 0, 0.2928], ["O", "8j", 0.0238, 0.2275, 0.2681]], "relaxed_in": "r²SCAN+U (U = 1.7 eV on Mn)", "starting_structure": "a calculated one from the Materials Project"}, "ground_state": {"method": "r²SCAN+U", "program": "our DFT code", "energy_above_hull_meV_per_atom": 5, "magnetic_order": "antiferromagnetic"}, "run_times": {"this_property": ["Our DFT code, r²SCAN+U single point with Bader charges (28 atoms, 160 k-points, spin-polarised): 68 s on 16 vCPUs (Intel Xeon)."]}}